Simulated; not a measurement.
{"formula": "LiBaNpO5", "space_group": "C2/c", "property": "spin–orbit splittings at the band edges", "method": {"name": "r²SCAN with spin–orbit coupling", "program": "dft", "known_error": "In our tests on 11 semiconductors with no atom heavier than tellurium, r²SCAN's split-off energies were typically 5% under the measured ones (in Carrier and Wei, arXiv:cond-mat/0403409), while its gaps are usually too narrow, and its spin splittings have had only one test against measurement (Sakano et al., arXiv:1205.3005)."}, "notes": ["The bands, and so the gap, were made self-consistent with spin–orbit coupling, with no atom moved.", "The crystal has an inversion, which with time reversal keeps every level twofold, so no band's spins are split.", "Coordinates of k are in the reciprocal axes of the conventional cell.", "The remaining notes are on the crystal's structure and ground state.", "Where empty 5f levels set the gap, that in r²SCAN can be far narrower than a hybrid functional's, and we haven't tested it against measurement.", "With spin–orbit coupling a gap in r²SCAN is usually too narrow, so it needn't be nearer the real one than the gap without."], "structure": {"cell": {"a": 7.135, "b": 9.743, "c": 8.055, "beta": 113.21}, "sites": [["Li", "4e", 0, 0.306, 0.25], ["Ba", "4e", 0, 0.6673, 0.25], ["Np", "4a", 0, 0, 0], ["O", "4e", 0, 0.9324, 0.25], ["O", "8f", 0.0866, 0.1881, 0.0878], ["O", "8f", 0.2165, 0.4447, 0.4136]], "relaxed_in": "r²SCAN", "starting_structure": "a calculated one from the Alexandria database"}, "values": {"r²SCAN_gap_without_the_coupling_eV": 1.27, "r²SCAN_gap_with_the_coupling_eV": 0.97, "valence_top_at": "zone-boundary point k = (0, 1, 0)", "conduction_bottom_at": "zone-boundary point k = (0, 1, 0)", "valence_spin_splitting_meV": 0, "valence_spin_splitting_coefficient_α_eV_Å": 0, "conduction_spin_splitting_meV": 0, "conduction_spin_splitting_coefficient_α_eV_Å": 0}, "ground_state": {"method": "r²SCAN", "program": "dft", "energy_above_hull_meV_per_atom": 49, "magnetic_order": "none"}, "notes_on_the_results": {"notes": ["Without the coupling, the valence edge at the zone-boundary point k = (0, 1, 0) has three levels within 491 meV. With it, the second pair of levels there lies 288 meV lower than the first, and the third 819 meV lower. The closest fit to one threefold level has a split-off energy of 590 meV. That doesn't count as a value, since levels so far apart may be unrelated, and fit by chance.", "Without the coupling, the conduction edge isn't a threefold level that lies clear of the other bands, so it gets no split-off energy."]}, "run_times": {"this_property": ["r²SCAN+SOC single point with band energies (16 atoms, 45 k-points, with a search for the band edges over many further k-points): 2.0 min on 16 vCPUs (Intel Xeon)."]}}